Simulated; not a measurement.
{"formula": "Co3Ge", "space_group": "P6_3/mmc", "property": "orbital make-up of the electronic states", "method": {"name": "r²SCAN, with Löwdin's projections of the states", "program": "our DFT code", "known_error": "In our tests on 61 crystals, our DFT code and VASP agreed within 0.05 eV on a centre and 1 point on a share nine times in ten, but another choice of orbitals often changes a share by 10 to 60% of itself, and typically moves a centre by 0.1 eV, or by 0.3 for an early metal's d and 0.7 for a metal's p."}, "notes": ["Our DFT code projects the states on free atoms' orbitals, made orthogonal by Löwdin's method, and our own script averages over energy, so counts and shares are approximate.", "A shell's centre is the mean energy of the middle 80% of its filled states, over all its element's atoms, and its marks are the means around their 10% and 90% points. Its count includes its share of the bonds, so a formally empty shell has one too.", "Energies are from the Fermi level, and states are counted down to −12 eV, or −17 for Ge 4s and Ge 4p. A shell may have gaps between its marks, so its centre is a mean and needn't be a level. Weight in a distant band can pull a mark far out, and the centre too.", "Densities of states are of both spins, and are converged to about 5%, except beside narrow peaks and in dips. Those at the Fermi level are averaged over about 0.1 eV, so beside a steep edge they take in its tail.", "The rest of the states lies in shells that aren't named, such as most elements' outer s, or in no orbital, as between the atoms. Most metals' empty p shells aren't projected on, so their neighbours' counts and shares take in part of that weight.", "The remaining notes are on the crystal's structure and ground state.", "r²SCAN puts the magnetic metals Cr, Fe and Co too low in energy beside many of their compounds, so one that has been made can seem unstable, most of all where that element is among its competing phases.", "r²SCAN can give a metal moments that are too large, or that the real one lacks, and can choose the wrong order."], "caution": "The crystal's structure or ground state is in some doubt; see the notes after the results.", "structure": {"cell": {"a": 5.019, "c": 4.137}, "sites": [["Co", "6h", 0.8337, 0.6674, 0.25], ["Ge", "2c", "1/3", "2/3", 0.25]], "relaxed_in": "r²SCAN", "starting_structure": "a calculated one from the Open Quantum Materials Database"}, "values": {"filled_shells": {"Co 3d": {"electrons_per_atom": 7.8, "centre_eV": -2.5, "lower_mark_eV": -4.7, "upper_mark_eV": -0.6}, "Ge 4s": {"electrons_per_atom": 1.5, "centre_eV": -10.16, "lower_mark_eV": -12.0, "upper_mark_eV": -4.5}, "Ge 4p": {"electrons_per_atom": 3.2, "centre_eV": -4.93, "lower_mark_eV": -7.4, "upper_mark_eV": -1.8}}, "states_at_the_fermi_level_per_eV_per_atom": 0.86, "mean_states_per_eV_per_atom_in_ranges_from_the_fermi_level": {"−1.5 to 0 eV": 1.15, "−0.3 to 0 eV": 1.35, "0 to 0.3 eV": 0.59, "0 to 1.5 eV": 0.83}, "shares_at_the_fermi_level_percent": {"Co 3d": 84, "Ge 4p": 7, "Ge 4s": 2, "the rest": 7}, "states_at_the_fermi_level_per_eV_per_atom_of_its_element": {"Co 3d": 0.96, "Ge 4s": 0.081, "Ge 4p": 0.24}}, "ground_state": {"method": "r²SCAN", "program": "our DFT code", "energy_above_hull_meV_per_atom": 117, "magnetic_order": "ferromagnetic", "kind_of_order_is_decided_in_this_method": false}, "notes_on_the_results": {"notes": ["Within 1.5 eV of the Fermi level the density of states, per eV and atom and averaged over about 0.1 eV, is highest (1.65) at +0.55 eV. It stays above half of that from +0.33 to +1.08 eV. Within 1.5 eV of the Fermi level it is lowest (0.40) at +1.40 eV.", "The remaining notes are on the crystal's structure and ground state.", "Another structure of this formula, one built by analogy with a form of Fe₃Ge, in space group Fm-3m, lies 83 meV per atom below the crystal.", "The magnetic order is undecided, since the lowest states are too close to rank with confidence."]}, "run_times": {"this_property": ["Our DFT code, r²SCAN single point with density of states (8 atoms, 576 k-points, 3,600-point k-mesh for the density of states, spin-polarised): 35 s on 16 vCPUs (AMD EPYC)."]}}